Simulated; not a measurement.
{"formula": "CeRuIn2", "space_group": "Cmcm", "property": "Bader charges", "method": {"name": "r²SCAN, with Bader's analysis of the density", "program": "our DFT code", "known_error": "In our tests on over 100 crystals, our DFT code's and VASP's mean charges of an element differed by 0.01 e in the median, and by about 0.3 e at most, in perchlorates, where our DFT code's match a calculation with all the electrons."}, "notes": ["A Bader charge is not an oxidation state: in a salt it's usually smaller, and in an alloy it also counts how the atoms share the space.", "Our own script averages the atoms' charges, and gives any maximum of the density on a bond between two like atoms of a non-metal or metalloid to those atoms.", "Electrons between the atoms, as in an electride, count as an atom's unless the density has a maximum there.", "The remaining notes are on the crystal's structure and ground state.", "r²SCAN leaves the 4f electron of trivalent Ce at the Fermi level, which can make an insulator a metal. A partly filled 4f shell has several states in r²SCAN, and a calculation can end in one that is up to 0.1 eV per atom above the lowest."], "values": {"mean_charges_e": {"Ce": 1.17, "Ru": -0.95, "In": -0.11}, "mean_basin_volumes_Å3": {"Ce": 22.0, "Ru": 22.1, "In": 22.9}}, "structure": {"cell": {"a": 4.779, "b": 9.811, "c": 7.664}, "sites": [["Ce", "4c", 0, 0.0564, 0.25], ["Ru", "4c", 0, 0.8326, 0.25], ["In", "8f", 0, 0.3508, 0.0447]], "relaxed_in": "r²SCAN", "starting_structure": "a calculated one from the Alexandria database"}, "ground_state": {"method": "r²SCAN", "program": "our DFT code", "energy_above_hull_meV_per_atom": 0, "magnetic_order": "none"}, "run_times": {"this_property": ["Our DFT code, r²SCAN single point with Bader charges (8 atoms, 540 k-points): 3.8 min on 4 vCPUs (Intel Xeon)."]}}